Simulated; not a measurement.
{"formula": "CaIn2Sn", "space_group": "P4/mmm", "property": "band gap", "method": {"name": "HSE06, without phonons or spin–orbit coupling", "program": "dft", "known_error": "In our tests HSE06 closed several narrow gaps, of up to 0.3 eV, and an optical one of 0.75 eV. A zero can also be false where the real crystal has a lower symmetry."}, "notes": ["The remaining notes are on the crystal's structure and ground state.", "r²SCAN puts grey tin, the reference for Sn, about 0.1 eV per atom too far below white tin, the metal (against the real difference in Mehl et al., arXiv:2010.07168). So a metal's formation energy can be about 0.1 eV too high for each Sn atom, as our fit to measured intermetallics also finds, with a wide scatter. That changes its energy above the hull only where elemental Sn is a competing phase."], "values": {"band_gap_eV": 0.0, "band_gap_with_spin_orbit_eV": null}, "structure": {"cell": {"a": 4.626, "c": 4.872}, "sites": [["Ca", "1a", 0, 0, 0], ["In", "2e", 0, 0.5, 0.5], ["Sn", "1c", 0.5, 0.5, 0]], "relaxed_in": "r²SCAN", "starting_structure": "a calculated one from the Alexandria database"}, "ground_state": {"method": "r²SCAN", "program": "dft", "energy_above_hull_meV_per_atom": 39, "band_gap_eV": 0.0, "band_gap_with_spin_orbit_eV": 0.0, "magnetic_order": "none"}, "notes_on_the_results": {"notes": ["HSE06 with spin–orbit coupling wasn't run, since so plain a metal would have no gap with it either."]}, "run_times": {"this_property": ["HSE06 single point with band energies (4 atoms, 128 k-points, bands at 9 k-points): 14 s on 16 vCPUs (AMD EPYC)."]}}